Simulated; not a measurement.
{"material": "Pm-3n Mo₃Si(100) on Pm-3m VTc(100)", "family": "joints between two conductors", "design": {"substrate": "VTc", "film": "Mo3Si", "fit": 1}, "method": "One abrupt interface between two stoichiometric slabs in vacuum, at 0 K, with the film strained to the substrate. Indices are on the axes of each space group's standard setting. Each crystal was relaxed beforehand in r²SCAN+rVV10 in VASP. The learned potential PET-MAD ranked its faces and endings, and with D3 chose the arrangement, and but for magnetic metals and some other magnets set the film's thinning and inner displacements and each slab's far face, which DFT holds as they are. r²SCAN+rVV10 in our DFT code (PAW, 480 eV, dipole correction) relaxed up to 6 Å on each side of the interface, and the same atoms of each slab alone, for up to three pairs of endings. The values are those of the pair with the highest work of separation less the cost of its two cuts, which is the potential's less what the bare slabs gain in DFT.", "check_against_measurements": {"summary": "The works were compared with published values for 30 pairs. The 6 pairs of solid elements, whose values rest on estimated surface energies, were 0.27 J/m² off (root mean square), but the 24 of a metal on a carbide, nitride or boride, mostly measured as liquid drops and then raised by 28% (the median by which the solid metals' calculated surface energies exceed their liquids' measured surface tensions), were 1.3 J/m² too high on average, and their differences hardly beat predicting none (1.15 against 1.26 J/m²). The work functions of 41 faces, nearly all of elements, were 0.31 eV off, and 0.11 eV too low on average. Works between other compounds, and the distance, are unchecked. About a fifth of the library was added after this comparison: most of its magnets, ordered alloys and semimetals, every crystal of over 24 atoms, and those with Pr, Nd or a noble gas.", "properties": {"work of separation": {"bar": "missed, with an error in a change of 1.18 J/m², against a bar of 0.45 and 1.44 for predicting no change", "least_change_taken_as_resolved": "1.45 J/m²"}, "contact potential": {"bar": "missed, with an error in a change of 0.41 eV, against a bar of 0.30 and 0.82 for predicting no change", "least_change_taken_as_resolved": "0.45 eV"}}}, "warnings": ["Nothing tests how far the two crystals would react in time, or whether this interface could be grown. Other faces, endings or oxygen contents can give very different values."], "substrate": {"formula": "VTc", "space_group": "Pm-3m", "lattice_lengths_A": [3.003, 3.003, 3.003], "face": "(100)", "cells_in_the_ending": 1, "outer_planes_before_relaxing": "V, Tc at 1.5 Å", "on_the_relaxed_bare_face": "each element's outermost atom lies at a depth of 0.0 Å for V and 1.3 Å for Tc", "bare_work_function_eV": 4.02}, "film": {"formula": "Mo3Si", "space_group": "Pm-3n", "lattice_lengths_A": [4.884, 4.884, 4.884], "face": "(100)", "cells_in_the_ending": 1, "outer_planes_before_relaxing": "Mo, Mo₂Si at 1.2 Å, Mo at 2.4 Å", "on_the_relaxed_bare_face": "each element's outermost atom lies at a depth of 0.0 Å for Mo and 1.0 Å for Si", "note": "The lattice lengths are the unstrained crystal's, and the bare levels the strained film's.", "bare_work_function_eV": 4.06}, "fit": "2 cells of Mo₃Si(100) on 5 of VTc(100), with [01-1] along [012], in 45.1 Å² and 80 atoms; the film is strained by −2.8% and −2.8% in the plane and +1.3% along its normal", "values": {"work_of_separation_J_per_m2": 4.82, "shortest_distance_across_A": 2.36, "contact_potential_eV": 0.04}, "standard_errors": {"work_of_separation_J_per_m2": 0.02, "contact_potential_eV": 0.02, "shortest_distance_across_A": 0.06}, "definitions": {"work_of_separation_J_per_m2": "The energy to part the interface into two relaxed slabs, with the film still strained.", "shortest_distance_across_A": "The shortest distance between an atom of the substrate and one of the film.", "contact_potential_eV": "The film's work function less the substrate's, on the bare faces that join.", "standard_errors": "Rough allowances for tied endings, a field in a slab, charge in r²SCAN's bands or a semimetal's gap on the k-mesh. They aren't statistical, and leave out the method's own error."}, "search": ["the learned potential PET-MAD, with D3's dispersion, relaxed 32 placings of 4 pairs of endings, and has a work of separation of 5.48 J/m² for this one", "VTc ends, before relaxing and in one cell of its face, in V, Tc at 1.5 Å", "Mo₃Si ends, before relaxing and in one cell of its face, in Mo, Mo₂Si at 1.2 Å, Mo at 2.4 Å"], "other_endings": ["in the same DFT with VTc ending in Tc, V at 1.5 Å, which ranks 0.06 J/m² behind: contact potential +0.08 eV and work of separation 4.78 J/m², with a bare work function of 3.98 eV for VTc and Mo–Tc nearest across (its joined cell's furthest atom, of Mo, moved 1.24 Å; less sure, for a rearranged joined cell)", "in the same DFT with VTc ending in Tc, V at 1.5 Å and Mo₃Si ending in Mo₂Si, Mo at 1.2 Å, Mo₂Si at 2.4 Å, which ranks 0.51 J/m² behind: contact potential +0.85 eV and work of separation 4.37 J/m², with a bare work function of 3.98 eV for VTc, a bare work function of 4.83 eV for Mo₃Si and Si–Tc nearest across (its joined cell's furthest atom, of Si, moved 0.33 Å)", "another pair of endings ties with the first, in this ranking or in the potential's alone, so its values could have come first"], "bonding": "shortest distance across 2.36 Å (Mo–V, the film's atom first); contacts within 1.17 times their covalent radii and 0.7 Å of both atoms' shortest: Mo–V 37.7 per nm² at 2.36–3.06 Å, Si–V 6.7 per nm² at 2.51–3.00 Å, Mo–Tc 6.7 per nm² at 2.80–3.04 Å", "structure": {"cell_A": [[3.003, 6.006, 0.0], [-6.006, 3.003, 0.0], [0.0, 0.0, 35.84]], "symbols": "Tc V Tc V Tc V Tc V Tc V Tc V Tc V Tc V Tc V Tc V Tc V Tc V Tc V Tc V Tc V Tc V Tc V Tc V Tc V Tc V Mo Mo Si Mo Mo Mo Si Mo Mo Mo Si Mo Mo Mo Si Mo Mo Mo Si Mo Mo Mo Si Mo Mo Mo Si Mo Mo Mo Si Mo Mo Mo Si Mo Mo Mo Si Mo", "substrate_atoms": 40, "positions_from_the_learned_potential_A": [[-1.5, 4.51, 6.61], [-3.0, 3.01, 7.9], [-1.5, 4.51, 9.5], [-3.01, 3.0, 10.95], [-1.5, 4.5, 12.43], [-3.02, 3.03, 13.93], [-1.52, 4.53, 15.3], [-2.89, 3.78, 17.16], [-1.5, 7.52, 6.61], [-3.0, 6.01, 7.9], [-1.5, 7.51, 9.5], [-3.01, 6.01, 10.95], [-1.5, 7.51, 12.47], [-3.01, 6.04, 13.93], [-1.36, 7.65, 15.46], [-2.62, 6.32, 16.85], [-4.5, 4.51, 6.61], [-0.0, 0.0, 7.9], [-4.5, 4.51, 9.5], [3.0, 6.01, 10.95], [-4.51, 4.51, 12.48], [-6.0, 3.0, 13.97], [-4.53, 4.6, 15.48], [-5.73, 3.06, 17.13], [1.51, 4.51, 6.61], [-0.0, 3.01, 7.9], [1.5, 4.51, 9.5], [-0.0, 3.0, 10.95], [1.5, 4.5, 12.48], [-0.01, 2.97, 13.93], [1.54, 4.43, 15.52], [-0.53, 2.68, 16.84], [-1.5, 1.51, 6.61], [-0.0, 6.01, 7.9], [-1.5, 1.5, 9.5], [-0.0, 6.01, 10.95], [-1.5, 1.49, 12.48], [0.01, 5.98, 13.94], [-1.62, 1.32, 15.46], [-0.14, 5.2, 17.19], [-2.04, 5.5, 29.11], [-1.3, 3.29, 29.11], [0.58, 5.15, 29.23], [-0.17, 7.4, 28.23], [-0.54, 4.77, 26.8], [1.7, 5.52, 26.8], [-2.42, 6.65, 26.8], [-0.17, 7.4, 25.63], [-2.05, 5.53, 24.38], [-1.3, 3.28, 24.37], [0.58, 5.15, 24.38], [-0.17, 7.4, 23.13], [-0.55, 4.77, 21.94], [1.71, 5.52, 21.95], [-2.41, 6.65, 21.91], [-0.18, 7.42, 20.64], [-2.04, 5.52, 19.43], [-1.27, 3.3, 19.44], [0.62, 5.15, 19.55], [-0.2, 7.49, 18.02], [-0.54, 1.0, 29.11], [-2.8, 7.8, 29.11], [-3.92, 3.65, 29.23], [1.33, 2.9, 28.23], [-5.05, 3.27, 26.8], [-2.8, 4.02, 26.8], [-0.92, 2.15, 26.8], [1.33, 2.9, 25.63], [-0.55, 1.02, 24.38], [-2.8, 7.78, 24.37], [-3.92, 3.65, 24.38], [1.33, 2.9, 23.15], [-5.05, 3.27, 21.93], [-2.8, 4.02, 21.91], [-0.93, 2.15, 21.91], [1.34, 2.88, 20.7], [-0.54, 1.03, 19.49], [-2.8, 7.78, 19.5], [-3.95, 3.62, 19.44], [1.4, 2.84, 18.17]], "relaxed_positions_A": [[-1.5, 4.51, 6.61], [-3.0, 3.01, 7.9], [-1.5, 4.51, 9.5], [-3.01, 3.0, 10.95], [-1.5, 4.5, 12.45], [-3.01, 3.03, 13.94], [-1.5, 4.53, 15.34], [-2.9, 3.79, 17.17], [-1.5, 7.52, 6.61], [-3.0, 6.01, 7.9], [-1.5, 7.51, 9.5], [-3.01, 6.01, 10.95], [-1.49, 7.52, 12.49], [-3.0, 6.05, 13.94], [-1.35, 7.65, 15.5], [-2.6, 6.34, 16.93], [-4.5, 4.51, 6.61], [-0.0, 0.0, 7.9], [-4.5, 4.51, 9.5], [3.0, 6.01, 10.95], [-4.51, 4.51, 12.49], [-6.0, 3.01, 13.97], [-4.54, 4.62, 15.5], [-5.7, 3.04, 17.14], [1.51, 4.51, 6.61], [-0.0, 3.01, 7.9], [1.5, 4.51, 9.5], [-0.0, 3.0, 10.95], [1.51, 4.5, 12.5], [-0.02, 2.96, 13.95], [1.56, 4.41, 15.55], [-0.57, 2.64, 16.92], [-1.5, 1.51, 6.61], [-0.0, 6.01, 7.9], [-1.5, 1.5, 9.5], [-0.0, 6.01, 10.95], [-1.51, 1.49, 12.5], [0.01, 5.97, 13.94], [-1.64, 1.29, 15.49], [-0.12, 5.21, 17.19], [-2.04, 5.51, 29.19], [-1.31, 3.3, 29.19], [0.58, 5.16, 29.31], [-0.17, 7.41, 28.31], [-0.55, 4.78, 26.88], [1.7, 5.53, 26.88], [-2.43, 6.66, 26.88], [-0.17, 7.41, 25.71], [-2.05, 5.53, 24.46], [-1.3, 3.28, 24.46], [0.58, 5.16, 24.46], [-0.17, 7.42, 23.2], [-0.55, 4.78, 22.0], [1.71, 5.53, 22.01], [-2.42, 6.66, 21.97], [-0.17, 7.42, 20.69], [-2.05, 5.53, 19.5], [-1.27, 3.3, 19.49], [0.6, 5.16, 19.6], [-0.24, 7.51, 18.07], [-0.54, 1.01, 29.19], [-2.81, 7.8, 29.19], [-3.93, 3.66, 29.31], [1.33, 2.91, 28.31], [-5.05, 3.28, 26.88], [-2.81, 4.03, 26.88], [-0.93, 2.16, 26.88], [1.33, 2.91, 25.71], [-0.55, 1.03, 24.46], [-2.8, 7.79, 24.46], [-3.93, 3.66, 24.46], [1.33, 2.9, 23.22], [-5.06, 3.29, 22.0], [-2.8, 4.03, 21.98], [-0.93, 2.15, 21.96], [1.33, 2.89, 20.76], [-0.55, 1.03, 19.52], [-2.81, 7.79, 19.52], [-3.96, 3.64, 19.5], [1.39, 2.84, 18.22]], "largest_force_eV_per_A": 0.027}, "run_times": ["structure search with the learned potential PET-MAD and D3 (80 atoms): 232 s on 16 vCPUs (AMD EPYC).", "r²SCAN+rVV10 relaxation of a slab in our DFT code, 7 runs (40 to 80 atoms): 57 to 550 s each on 16 vCPUs (AMD EPYC, Intel Xeon).", "r²SCAN+rVV10 single point of a slab in our DFT code, 7 runs (40 to 80 atoms): 41 to 281 s each on 16 vCPUs (AMD EPYC, Intel Xeon)."]}